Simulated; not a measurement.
{"formula": "Bi2PdO4", "space_group": "I4cm", "property": "relaxed structure and formation energy", "method": {"name": "r²SCAN", "program": "dft", "known_error": "On oxides and halides in our tests, it missed measured formation enthalpies by 0.07 eV per atom and volumes by 1% on average. Its competing phases and elements may have used any of our builds. Put on one zero, their energies agreed within 0.13 meV per atom in nine of ten, but about one magnetic run in fifty ended in another state."}, "notes": ["A learned potential took the relaxation's first steps, and DFT finished it. No distortion of lower symmetry was looked for, except any that an order of spins or orbitals brings, so the crystal may be unstable against one.", "The values with spin–orbit coupling rest on a further run, with no atom moved. All the others leave it out. In our tests on four compounds of Pb, formation energies lay 0.12 eV per atom below measured enthalpies on average without the coupling, and 0.03 below with it.", "The hull is built from a list of measured and predicted phases of these elements, in the same method. Most of those were relaxed by a learned potential and then loosely by DFT, which in a few left the potential's cell as it was.", "In our tests the cohesive energies of 22 transition metals missed by 0.4 eV per atom on average, and a compound carries its elements' errors in proportion.", "Without spin–orbit coupling, which lowers free atoms of Tl, Pb, Bi and Po, the cohesive energy is too high.", "The states at the Fermi level are averaged over about 0.1 eV.", "A real form can lie above another if it is made at high pressure or temperature. DFT can also misrank two forms, as r²SCAN puts rutile above anatase, and hcp Co above bcc."], "caution": "Some of these results are doubtful; see the notes after them.", "values": {"formation_energy_eV_per_atom": -1.016, "energy_above_hull_meV_per_atom": 84, "cohesive_energy_eV_per_atom": 3.88, "band_gap_eV": 0.0, "states_at_fermi_level_per_eV_per_atom": 0.14, "unenhanced_sommerfeld_coefficient_mJ_per_K2_per_mol_of_atoms": 0.34, "density_g_per_cm3": 8.45, "volume_Å3_per_atom": 16.52, "magnetic_order": "none", "formation_energy_with_spin_orbit_eV_per_atom": -0.908, "band_gap_with_spin_orbit_eV": 0.0, "states_at_fermi_level_with_spin_orbit_per_eV_per_atom": 0.15, "dimensions_of_bonding": 3, "is_polar": true, "nearest_neighbours_Å": {"Pd–O": 2.02, "Bi–O": 2.2}, "neighbours": {"Bi": "4 O (2 at 2.20 and 2 at 2.21 Å) [BiO₄, all to one side, with angles of 69, 84 and 123°]", "Pd": "4 O at 2.02 Å and 2 Pd at 2.80 Å [PdO₄ square]", "O": "1 Pd at 2.02 Å and 2 Bi at 2.20 and 2.21 Å"}, "shortest_distances_of_other_pairs_Å": {"Bi–Bi": 3.45, "Bi–Pd": 3.55}, "lowest_mixture_of_other_formulas": [{"formula": "Bi2O3", "space_group": "P2_1/c", "share_of_atoms": 0.714, "formation_energy_eV_per_atom": -1.284, "structure_is_from": "the Materials Project"}, {"formula": "PdO", "space_group": "P4_2/mmc", "share_of_atoms": 0.286, "formation_energy_eV_per_atom": -0.586, "structure_is_from": "the Materials Project"}], "energy_above_that_mixture_meV_per_atom": 68}, "measured": ["Measured on PdBi2O4 (CuBi2O4 type, P4/ncc): density 8.7 g/cm³.", "Measured on Bi2PdO4 (tetragonal, Bi2CuO4 type, P4/ncc): density 8.9 g/cm³ (X-ray density, X-ray diffraction).", "Measured on Bi2PdO4 (tetragonal, Bi2CuO4 type, P4/ncc): density 8.937 g/cm³ (X-ray density, X-ray diffraction).", "Measured: volume 15.69 Å³/atom (diffraction)."], "structure": {"cell": {"a": 9.082, "c": 5.607}, "sites": [["Bi", "8c", 0.172, 0.672, 0], ["Pd", "4a", 0, 0, 0.2037], ["O", "16d", 0.1159, 0.1892, 0.192]], "relaxed_in": "r²SCAN", "before_relaxation": {"source": "a calculated one from the Materials Project", "space_group": "I4cm", "cell": {"a": 9.136, "c": 5.697}, "sites": [["Bi", "8c", 0.1737, 0.6737, 0], ["Pd", "4a", 0, 0, 0.1962], ["O", "16d", 0.1087, 0.1951, 0.1841]]}}, "notes_on_the_results": {"notes": ["Through its 4 O, Bi shares edges with 2 Bi, and corners with 4 Pd. Through its 4 O, Pd shares corners with 8 Bi.", "The formation energy is relative to rhombohedral Bi, fcc Pd (ferromagnetic in r²SCAN, unlike the real metal; the moments lower that metal by about 10 meV per Pd atom) and O₂ molecules.", "The crystal lies 84 meV per atom above another structure of this formula, a measured one (COD 1004064) in space group P4/ncc. That structure has a formation energy of −1.100 eV per atom and 15.9 Å³ per atom, and is listed with 28 atoms in its primitive cell. On its own mesh of k-points, that structure's gap is 0.3 eV in r²SCAN (a full calculation, which looks between those k-points, may find it up to 1 eV narrower, or closed).", "The relaxed crystal is itself among the listed phases, one from the Materials Project, and the Materials Project or the COD lists a sample in its space group.", "No lower state came from starting with parallel or opposed spins.", "It has no gap, as the valence and conduction bands overlap, by at least 0.39 eV.", "With spin–orbit coupling it has no gap, as the valence and conduction bands overlap by at least 0.36 eV. Without it there is none, as they overlap by at least 0.39 eV. The two overlaps come from different k-points, so a change in them needn't all be the coupling's.", "Its bands, in r²SCAN, touch or overlap only slightly, and that functional can close a real gap."]}, "run_times": {"relaxation_and_ground_state": ["The learned potential PET-MAD, first guess at the structure, which DFT may not use (14 atoms): 14 s on 4 vCPUs (AMD EPYC).", "r²SCAN single point, 7 runs (14 atoms): from 9 s (96 k-points, light settings) to 31 s (384 k-points) on 4 vCPUs (AMD EPYC), summing to 1.9 min.", "r²SCAN single point, 4 runs (28 atoms, spin-polarised, light settings): from 12 s (48 k-points) to 36 s (108 k-points) on 16 vCPUs (AMD EPYC), summing to 75 s.", "r²SCAN relaxation (14 atoms, 160 k-points, 5 steps): 10 s on 16 vCPUs (AMD EPYC).", "r²SCAN single point with band energies, 2 runs (14 atoms, 180 k-points): 15 s (bands at 94 k-points) and 33 s (bands at 353 k-points) on 16 vCPUs (AMD EPYC).", "r²SCAN single point with band energies, 2 runs (14 atoms, 180 k-points): 15 s (bands at 27 k-points) and 20 s (bands at 33 k-points) on 4 vCPUs (AMD EPYC).", "r²SCAN single point with density of states (14 atoms, 5×5×5 k-mesh, 10×10×10 k-mesh for the density of states): 14 s on 16 vCPUs (AMD EPYC).", "r²SCAN+SOC single point with density of states (14 atoms, 5×5×5 k-mesh, 10×10×10 k-mesh for the density of states): 45 s on 16 vCPUs (AMD EPYC).", "r²SCAN+SOC single point with band energies (14 atoms, 5×5×5 k-mesh, bands at 12 k-points): 20 s on 16 vCPUs (AMD EPYC).", "Together these used 68 vCPU-minutes."]}}